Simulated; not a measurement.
{"formula": "PtSc4Se2S", "space_group": "P2/m", "property": "Bader charges", "method": {"name": "r²SCAN, with Bader's analysis of the density", "program": "our DFT code", "known_error": "In our tests on over 100 crystals, our DFT code's and VASP's mean charges of an element differed by 0.01 e in the median, and by about 0.3 e at most, in perchlorates, where our DFT code's match a calculation with all the electrons."}, "notes": ["A Bader charge is not an oxidation state: in a salt it's usually smaller, and in an alloy it also counts how the atoms share the space.", "Our own script averages the atoms' charges, and gives any maximum of the density on a bond between two like atoms of a non-metal or metalloid to those atoms.", "Electrons between the atoms, as in an electride, count as an atom's unless the density has a maximum there.", "The values leave out spin–orbit coupling."], "structure": {"cell": {"a": 6.697, "b": 3.768, "c": 6.711, "beta": 109.24}, "sites": [["Pt", "1a", 0, 0, 0], ["Sc", "2m", 0.233, 0, 0.7454], ["Sc", "2n", 0.2301, 0.5, 0.2392], ["Se", "1e", 0.5, 0.5, 0], ["Se", "1g", 0.5, 0, 0.5], ["S", "1f", 0, 0.5, 0.5]], "relaxed_in": "r²SCAN", "starting_structure": "a calculated one from the Alexandria database"}, "values": {"mean_charges_e": {"Pt": -2.19, "Sc": 1.66, "Se": -1.44, "S": -1.56}, "mean_basin_volumes_Å3": {"Pt": 31.2, "Sc": 11.0, "Se": 29.4, "S": 25.9}}, "ground_state": {"method": "r²SCAN", "program": "our DFT code", "energy_above_hull_meV_per_atom": 74, "magnetic_order": "none"}, "run_times": {"this_property": ["Our DFT code, r²SCAN single point with Bader charges (8 atoms, 560 k-points): 13 s on 16 vCPUs (AMD EPYC)."]}}